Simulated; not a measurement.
{"formula": "FePt4", "space_group": "I4/m", "property": "magnetic ground state among collinear orders", "method": {"name": "r²SCAN", "program": "dft", "known_error": "On metals of V to Ni other than oxides and halides in our tests, it told rightly whether a magnet has a net moment or is an antiferromagnet in 82 of 96, made strong magnets' net moments 14% too large on average, and gave moments to 13 of 22 that have no magnetic order. Its competing phases and elements may have used one too. Put on one zero, their energies agreed within 0.13 meV per atom in nine of ten, but about one magnetic run in fifty ended in another state."}, "notes": ["The moments are spins alone, and a site's is that within a sphere whose radius is about 0.4 of its atom's shortest bond.", "The values with spin–orbit coupling rest on a further run, with no atom moved and the spins started along c. All the others leave it out.", "Moments that are too large can reverse the polarisation's sign, as they do in iron.", "r²SCAN puts the magnetic metals Cr, Fe and Co too low in energy beside many of their compounds, so one that has been made can seem unstable, most of all where that element is among its competing phases.", "In our tests r²SCAN made most magnetic metals' net moments too large, a few by over half. A weak moment can be several times too large, and even a large one may not be real."], "caution": "Some of these results are doubtful; see the notes after them.", "values": {"magnetic_order": "ferromagnetic", "kind_of_order_is_decided_in_this_method": true, "net_moment_μB_per_formula_unit": 4.8, "magnetisation_T": 0.75, "site_moments_μB": {"Fe": 3.46, "Pt": 0.38}, "spin_polarisation_at_fermi_level_percent": -58, "with_spin_orbit": {"sizes_of_spin_moments_μB": {"Fe": 3.45, "Pt": 0.31}, "net_spin_moment_μB_per_formula_unit": 4.53}, "without_it_on_the_same_k_points": {"sizes_of_spin_moments_μB": {"Fe": 3.47, "Pt": 0.37}, "net_spin_moment_μB_per_formula_unit": 4.79}, "list_of_orders": [{"order": "parallel spins", "energy_meV_per_magnetic_atom": 0}, {"order": "spins opposed in none of the Fe–Fe pairs at 3.92 Å, 1/4 at 4.77 Å and half at 6.15 Å", "energy_meV_per_magnetic_atom": 40}, {"order": "spins opposed in none of the Fe–Fe pairs at 3.92 Å, half at 4.77 Å and all at 6.15 Å", "energy_meV_per_magnetic_atom": 78}, {"order": "spins opposed in all of the Fe–Fe pairs at 3.92 Å, half at 4.77 Å and none at 6.15 Å", "energy_meV_per_magnetic_atom": 99}]}, "structure": {"cell": {"a": 6.153, "c": 3.921}, "sites": [["Fe", "2a", 0, 0, 0], ["Pt", "8h", 0.2019, 0.3957, 0]], "relaxed_in": "r²SCAN", "starting_structure": "a calculated one from the Alexandria database"}, "ground_state": {"method": "r²SCAN", "program": "dft", "energy_above_hull_meV_per_atom": 65}, "notes_on_the_results": {"notes": ["By their coarse meshes of k-points, the list's energies can be several meV off.", "The polarisation is averaged over about 0.1 eV, and is negative since it favours the minority spin.", "This is the lowest state found from nine collinear starts. The list's distances and energies, per Fe, are from rougher runs with fewer k-points, on the structure relaxed from parallel spins. With the two compared states relaxed and with the full k-points, the best other state of short period lies 73 meV per Fe higher. An order that turns over less often, as with two layers up and two down, lies closer to parallel spins, at +33 meV per Fe with the full k-points, but isn't counted as the best other state. The list leaves out further states, from +108 up."]}}